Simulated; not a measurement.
{"formula": "DyWO4Cl", "space_group": "C2/m", "property": "Bader charges", "method": {"name": "r²SCAN, with Bader's analysis of the density", "program": "our DFT code", "known_error": "In our tests on ten compounds of lanthanides with 4f in the core, our DFT code's charge on the lanthanide was 0.03 to 0.08 e higher than VASP's, and no other element's differed by more."}, "notes": ["Sites are numbered by element in the order of the structure's list, and are given only where an element's atoms differ by 0.05 e or more.", "A Bader charge is not an oxidation state: in a salt it's usually smaller, and in an alloy it also counts how the atoms share the space.", "Our own script averages the atoms' charges, and gives any maximum of the density on a bond between two like atoms of a non-metal or metalloid to those atoms.", "The values leave out spin–orbit coupling.", "The remaining notes are on the crystal's structure and ground state.", "Dy is calculated as trivalent, with its 4f electrons held in the core, so their moment and levels are left out. Its PAW file is pslibrary's, regenerated with an added f projector that was set by agreement with VASP.", "The gap in r²SCAN is usually too narrow, but the 4f levels that are left out, above all Pr's and Tb's, can really lie inside a wide gap, and make the real one narrower still.", "The ground state's values with spin–orbit coupling are our DFT code's without it, plus the changes that VASP finds in r²SCAN, since our DFT code can't add it with our PAW files that hold 4f electrons in the core."], "structure": {"cell": {"a": 10.259, "b": 7.243, "c": 6.844, "beta": 107.53}, "sites": [["Dy", "4i", 0.2231, 0, 0.1132], ["W", "4i", 0.3631, 0, 0.733], ["O", "4i", 0.2968, 0, 0.4648], ["O", "4i", 0.4564, 0, 0.1948], ["O", "8j", 0.2005, 0.3095, 0.1552], ["Cl", "4i", 0.0095, 0, 0.7644]], "relaxed_in": "r²SCAN", "starting_structure": "a calculated one from the Materials Project"}, "values": {"mean_charges_e": {"Dy": 2.28, "W": 3.0, "O": -1.13, "Cl": -0.74}, "charges_of_unlike_sites_e": {"O1": -1.09, "O2": -1.12, "O3": -1.16}, "mean_basin_volumes_Å3": {"Dy": 13.4, "W": 11.4, "O": 16.0, "Cl": 30.7}}, "ground_state": {"method": "r²SCAN", "program": "our DFT code", "energy_above_hull_meV_per_atom": 0, "magnetic_order_without_4f_moments": "none"}, "run_times": {"this_property": ["Our DFT code, r²SCAN single point with Bader charges (14 atoms, 180 k-points): 10 s on 16 vCPUs (AMD EPYC)."]}}